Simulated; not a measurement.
{"formula": "Cu2As2O7", "space_group": "C2/m", "property": "phonon spectrum", "method": {"name": "harmonic phonons by finite displacements in r²SCAN", "program": "Our DFT code for the forces and phonopy 4.13 for the dynamical matrices, with our own scripts for the force constants, their interpolation and the sums", "known_error": "In our tests of r²SCAN, 11 of 136 crystals with a measured structure had an imaginary mode, and in 7 crystals whose lowest mode was at 20i to 73i cm⁻¹, VASP's lay within 9 cm⁻¹ of it. Those tests had phonopy's usual interpolation, and not this one, which hasn't been tested against measurement. It's least sure for the softest sound waves, which it can make too stiff or too soft, above all in layers, chains or molecules."}, "notes": ["The force constants are from frozen waves at 6 distinct wavevectors, on a superlattice that is at least 9 Å across.", "The LO–TO splitting is from Born charges and ε∞ found by perturbation theory in our DFT code with PBEsol+U, on the crystal as relaxed in PBEsol+U, with a U of 7 eV on Cu, so the longitudinal modes and the highest frequency are less sure than the rest.", "The optical frequencies at Γ are without the shift of the longitudinal modes.", "The zone's boundary is listed only where a wave doubles the cell.", "A negative frequency is an imaginary one.", "Wavevectors q are in the reciprocal axes of the conventional cell. After ≡ comes the shortest equivalent one.", "The remaining notes are on the crystal's structure and ground state.", "A real form can lie above another if it is made at high pressure or temperature. DFT can also misrank two forms, as r²SCAN puts rutile above anatase, and hcp Co above bcc.", "r²SCAN can choose the wrong magnetic order, or give one to a crystal that really has none."], "caution": "Some of these results are doubtful; see the notes after them.", "values": {"has_imaginary_modes": true, "most_imaginary_frequency_cm-1": -90, "most_imaginary_at": "q = (0, 0, 1/2)", "highest_frequency_cm-1": 1021, "optical_frequencies_at_gamma_cm-1": [-77, -56, 63, 109, 138, 150, 168, 177, 249, 262, 270, 272, 275, 289, 308, 342, 371, 405, 409, 420, 478, 479, 507, 764, 829, 838, 869, 873, 880, 957], "highest_longitudinal_frequency_at_gamma_cm-1": 1020, "frequencies_at_zone_boundary_cm-1": {"q = (0, 0, 1/2)": [-90, -36, 74, 81, 90, 91, 117, 172, 189, 202, 211, 227, 245, 248, 262, 273, 284, 296, 351, 353, 359, 400, 425, 486, 505, 527, 782, 823, 866, 868, 872, 919, 968], "q = (1/2, 1/2, 1/2)": [-74, -35, 69, 71, 95, 106, 113, 129, 166, 189, 212, 231, 240, 250, 260, 268, 307, 316, 335, 356, 396, 405, 441, 462, 510, 516, 765, 834, 852, 866, 873, 911, 972], "q = (1, 0, 0) ≡ (0, 1, 0)": [-69, 39, 61, 89, 91, 104, 121, 168, 183, 196, 201, 222, 222, 259, 274, 287, 289, 322, 332, 338, 344, 377, 427, 490, 507, 548, 770, 846, 851, 851, 894, 910, 966], "q = (1, 0, 1/2)": [-67, -59, 69, 70, 75, 91, 98, 120, 145, 160, 161, 241, 264, 272, 274, 280, 287, 303, 352, 378, 399, 399, 421, 488, 495, 501, 778, 826, 849, 856, 880, 897, 971], "q = (1/2, 1/2, 0)": [-66, -62, 65, 67, 86, 102, 115, 123, 168, 199, 214, 216, 235, 253, 267, 293, 303, 318, 322, 349, 388, 404, 453, 477, 486, 536, 793, 817, 851, 864, 878, 903, 984]}, "dispersion_cm-1": {"(ζ, 0, 0)": {"ζ = 0": [-77, -53, 0, 0, 0, 63, 115, 138, 150, 168, 177, 249, 262, 270, 272, 275, 293, 316, 342, 371, 405, 409, 477, 478, 479, 507, 814, 829, 841, 869, 873, 880, 1000], "ζ = 1/2*": [-62, -54, 65, 70, 79, 92, 118, 126, 151, 183, 199, 224, 256, 267, 278, 283, 297, 315, 332, 355, 376, 396, 451, 485, 495, 528, 793, 830, 851, 854, 884, 896, 987], "ζ = 1": [-69, 39, 61, 89, 91, 104, 121, 168, 183, 196, 201, 222, 222, 259, 274, 287, 289, 322, 332, 338, 344, 377, 427, 490, 507, 548, 770, 846, 851, 851, 894, 910, 966]}, "(0, ζ, 0)": {"ζ = 0": [-74, -56, 0, 0, 0, 63, 109, 138, 150, 177, 186, 249, 262, 271, 272, 275, 289, 308, 342, 371, 409, 418, 420, 478, 479, 545, 764, 829, 838, 873, 880, 941, 957], "ζ = 1/2*": [-65, -40, 43, 78, 85, 98, 129, 135, 160, 169, 221, 232, 233, 252, 265, 292, 295, 315, 332, 353, 378, 401, 424, 486, 494, 547, 766, 837, 842, 865, 881, 930, 962], "ζ = 1": [-69, 39, 61, 89, 91, 104, 121, 168, 183, 196, 201, 222, 222, 259, 274, 287, 289, 322, 332, 338, 344, 377, 427, 490, 507, 548, 770, 846, 851, 851, 894, 910, 966]}, "(0, 0, ζ)": {"ζ = 0": [-77, -32, 0, 0, 0, 63, 114, 138, 150, 168, 177, 262, 270, 272, 275, 283, 296, 318, 342, 371, 405, 409, 422, 478, 479, 507, 787, 829, 869, 873, 880, 908, 964], "ζ = 1/4*": [-82, -30, 53, 63, 79, 101, 114, 120, 159, 186, 204, 251, 256, 261, 268, 278, 283, 326, 337, 365, 377, 404, 423, 483, 494, 517, 785, 825, 868, 872, 873, 914, 966], "ζ = 1/2": [-90, -36, 74, 81, 90, 91, 117, 172, 189, 202, 211, 227, 245, 248, 262, 273, 284, 296, 351, 353, 359, 400, 425, 486, 505, 527, 782, 823, 866, 868, 872, 919, 968]}}, "density_of_states": {"bin_width_cm-1": 100, "percent_of_modes": [11, 14, 20, 14, 10, 4, 0, 3, 13, 5, 0], "percent_imaginary": 6.0}, "mean_frequency_cm-1": null, "zero_point_energy_meV_per_atom": null, "vibrational_entropy_J_per_K_mol_atoms": null, "isochoric_heat_capacity_J_per_K_mol_atoms": null}, "structure": {"cell": {"a": 7.231, "b": 8.247, "c": 4.89, "beta": 111.35}, "sites": [["Cu", "4g", 0, 0.3136, 0], ["As", "4i", 0.2061, 0, 0.4049], ["O", "2c", 0, 0, 0.5], ["O", "4i", 0.3982, 0, 0.7334], ["O", "8j", 0.2072, 0.1676, 0.2158]], "relaxed_in": "r²SCAN", "starting_structure": "a calculated one from the Materials Project"}, "ground_state": {"method": "r²SCAN", "program": "our DFT code", "energy_above_hull_meV_per_atom": 12, "magnetic_order": "antiferromagnetic"}, "notes_on_the_results": {"notes": ["For the interpolation, each force constant, apart from the dipoles' part, which is summed by Ewald's method, is shared among its pair's periodic images, with weights that fall as the seventh power of their distance, and the shares are then adjusted to meet Born and Huang's conditions of rotational invariance and zero stress. That leaves the modes at the superlattice's own wavevectors as they were calculated.", "There are imaginary modes at 6 of the 6 wavevectors that were calculated. The lowest calculated mode is 90i cm⁻¹ at q = (0, 0, 1/2). It has 75% of its kinetic energy on O and 23% on Cu. O moves furthest. So the crystal would distort at 0 K, unless zero-point motion prevents it. Heat can make such a structure stable, which harmonic phonons can't show.", "The sums over the modes don't count as values, since they need every mode to be real. With every imaginary mode, which is 6.0% of all, taken as a real one of the same size, the sums over the zone give a mean frequency of 382 cm⁻¹, a zero-point energy of 71.1 meV per atom, and at 298 K an entropy of 22.0 and a heat capacity of 18.4 J/(K·mol of atoms). The lowest gap in the spectrum runs from 548 to 763 cm⁻¹.", "The forces are those of its calculated antiferromagnetic order at 0 K.", "The dispersion's lines are in the reciprocal axes of the conventional cell, and run from Γ up to the wave that doubles the primitive cell. A point with * is interpolated, which is least sure for the lowest branches, and can make a real mode imaginary, or an imaginary one real. At ζ = 0 the longitudinal modes have their shift for that direction. On a superlattice under 10 Å across, a low mode with * can be off by half or more, as one was in our test of HfVGe.", "The remaining notes are on the crystal's structure and ground state.", "Another structure of this formula, a measured one (COD 4505377) in space group C2/c, lies 10 meV per atom below the crystal.", "Without a U, the gap in r²SCAN of a compound with moments on an open d shell can be several times too narrow."]}, "run_times": {"this_property": ["Our DFT code, r²SCAN single point, 90 runs (spin-polarised): from 15 s (22 atoms, 96 k-points) to 70 s (44 atoms, 48 k-points) on 16 vCPUs (AMD EPYC), summing to 59 min.", "Our DFT code, PBEsol+U single point, 4 runs (22 atoms, spin-polarised): from 9 s (20 k-points, light settings) to 16 s (40 k-points) on 4 vCPUs (AMD EPYC), summing to 49 s.", "Our DFT code, PBEsol+U single point (22 atoms, 144 k-points, spin-polarised): 17 s on 16 vCPUs (AMD EPYC).", "Our DFT code, PBEsol+U search for the lowest filling of the orbitals, 2 runs (22 atoms, 12 k-points, spin-polarised, light settings): 7 to 11 s each on 4 vCPUs (AMD EPYC).", "Our DFT code, PBEsol+U relaxation (22 atoms, 40 k-points, spin-polarised, 7 steps): 18 s on 16 vCPUs (AMD EPYC).", "Our DFT code, PBEsol+U single point with band energies, 3 runs (22 atoms, 144 k-points, spin-polarised): from 18 s (bands at 41 k-points) to 20 s (bands at 20 k-points) on 16 vCPUs, summing to 57 s.", "Our DFT code, PBEsol+U DFPT permittivity and Born charges with their ground state (22 atoms, 60 k-points, 96-point k-mesh for the field's response in a reduced basis, spin-polarised): 4.9 min on 16 vCPUs (AMD EPYC).", "phonopy, phonon spectrum and thermal properties from given force constants (11 atoms): 4 s on 4 vCPUs (AMD EPYC).", "phonopy, phonon spectrum and thermal properties from given force constants (11 atoms): 29 s on 1 vCPU (Intel Xeon).", "phonopy, phonon density of states from given force constants (11 atoms): 10 s on 1 vCPU (Intel Xeon).", "phonopy, phonon dispersion from given force constants (11 atoms): 1 s on 1 vCPU (Intel Xeon).", "Together these used 17 vCPU-hours."]}}